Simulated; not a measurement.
{"formula": "MgAu2", "space_group": "I4/mmm", "property": "band gap", "method": {"name": "HSE06, without phonons or spin–orbit coupling", "program": "dft", "known_error": "In our tests HSE06 closed several narrow gaps, of up to 0.3 eV, and an optical one of 0.75 eV. A zero can also be false where the real crystal has a lower symmetry."}, "values": {"band_gap_eV": 0.0, "band_gap_with_spin_orbit_eV": null}, "structure": {"cell": {"a": 3.448, "c": 8.871}, "sites": [["Mg", "2a", 0, 0, 0], ["Au", "4e", 0, 0, 0.3393]], "relaxed_in": "r²SCAN", "starting_structure": "a calculated one from the Materials Project"}, "ground_state": {"method": "r²SCAN", "program": "dft", "energy_above_hull_meV_per_atom": 8, "band_gap_eV": 0.0, "band_gap_with_spin_orbit_eV": 0.0, "magnetic_order": "none"}, "notes_on_the_results": {"notes": ["HSE06 with spin–orbit coupling wasn't run, since so plain a metal would have no gap with it either.", "The remaining notes are on the crystal's structure and ground state.", "The crystal's relaxation began in space group C2/m with 6 atoms in the primitive cell, and ended within 0.03 Å of the higher symmetry of space group I4/mmm."]}, "run_times": {"this_property": ["HSE06 single point with band energies (3 atoms, 256 k-points, bands at 4 k-points): 9 s on 16 vCPUs (Intel Xeon)."]}}